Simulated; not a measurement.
{"formula": "Pt2Bi3Te", "space_group": "P-3m1", "property": "plasma frequency and Fermi velocity", "method": {"name": "r²SCAN+rVV10", "program": "The DFT code and BoltzTraP2 26.3.1", "known_error": "In our tests on 28 metals, its plasma frequencies missed the measured ones by 13% in the median and were mostly too high, most of all in the magnets Fe and FeSn, at 1.7 and 2.6 times the measured."}, "notes": ["BoltzTraP2 interpolated the bands from 3923 irreducible k-points. The sums over the Fermi surface are at 300 K, without spin–orbit coupling. The plasma frequency is Drude's, unscreened. All electrons are taken to have one mean free path λ, which isn't calculated. Correlations that make electrons heavier are left out."], "caution": "The crystal's structure or ground state is in some doubt; see the notes after the results.", "values": {"plasma_frequency_eV": 4.54, "rms_fermi_velocity_1e5_m_per_s": 6.72, "resistivity_times_mean_free_path_1e-16_ohm_m2": 17.9, "lowest_plasma_frequency_eV": 3.93, "highest_plasma_frequency_eV": 4.81, "resistivity_times_mean_free_path_along_best_axis_1e-16_ohm_m2": 16.3, "resistivity_times_mean_free_path_along_worst_axis_1e-16_ohm_m2": 22.4}, "structure": {"cell": {"a": 8.121, "c": 5.548}, "sites": [["Pt", "1a", 0, 0, 0], ["Pt", "3e", 0.5, 0, 0], ["Bi", "6i", 0.1637, 0.8363, 0.2691], ["Te", "2d", "1/3", "2/3", 0.7769]], "relaxed_in": "r²SCAN+rVV10", "starting_structure": "a calculated one from the Alexandria database"}, "ground_state": {"method": "r²SCAN+rVV10", "program": "dft", "energy_above_hull_meV_per_atom": 22, "magnetic_order": "none"}, "notes_on_the_results": {"notes": ["The plasma frequency is 4.81 eV in the ab plane and 3.93 along c, with a root mean square of 4.54. On their own k-mesh, these sums have 0.46 states per eV and atom at the Fermi level.", "The resistivity times λ is 16.3 × 10⁻¹⁶ Ω m² in the ab plane and 22.4 along c, with a harmonic mean of 17.9.", "The remaining notes are on the crystal's structure and ground state.", "Another structure of this formula, one built by analogy with a form of Pt₂Bi₃Sb, in space group P2_1, lies 14 meV per atom below the crystal."]}, "run_times": {"this_property": ["r²SCAN+rVV10 single point with band energies, 15 runs (12 atoms, 175 k-points): from 10 s (bands at 31 k-points) to 52 s (bands at 980 k-points) on 16 vCPUs (AMD EPYC), summing to 8.3 min.", "BoltzTraP2, band interpolation and Boltzmann transport, 5 runs (12 atoms, 6 bands): from 4 s (31 irreducible k-points) to 21 s (1,429 irreducible k-points) on 4 vCPUs, summing to 53 s.", "BoltzTraP2, band interpolation and Boltzmann transport (12 atoms, 6 bands, 3,923 irreducible k-points): 75 s on 32 vCPUs (AMD EPYC).", "Together these used 3.0 vCPU-hours."]}}